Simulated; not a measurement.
{"formula": "ScMn6Ga6", "space_group": "Imm2", "property": "orbital make-up of the electronic states", "method": {"name": "r²SCAN, with Löwdin's projections of the states", "program": "our DFT code", "known_error": "In our tests on 61 crystals, our DFT code and VASP agreed within 0.05 eV on a centre and 1 point on a share nine times in ten, but another choice of orbitals often changes a share by 10 to 60% of itself, and typically moves a centre by 0.1 eV, or by 0.3 for an early metal's d and 0.7 for a metal's p."}, "notes": ["Our DFT code projects the states on free atoms' orbitals, made orthogonal by Löwdin's method, and our own script averages over energy, so counts and shares are approximate.", "A shell's centre is the mean energy of the middle 80% of its filled states, over all its element's atoms, and its marks are the means around their 10% and 90% points. Its count includes its share of the bonds, so a formally empty shell has one too.", "Energies are from the Fermi level, and states are counted down to −12 eV, or −17 for Sc 3d, Ga 4s and Ga 4p. A shell may have gaps between its marks, so its centre is a mean and needn't be a level. Weight in a distant band can pull a mark far out, and the centre too.", "Densities of states are of both spins, and are converged to about 5%, except beside narrow peaks and in dips. Those at the Fermi level are averaged over about 0.1 eV, so beside a steep edge they take in its tail.", "The rest of the states lies in shells that aren't named, such as most elements' outer s, or in no orbital, as between the atoms. Most metals' empty p shells aren't projected on, so their neighbours' counts and shares take in part of that weight.", "The d shell of Sc is wide enough to take in part of the neighbours' states, so its weight in the filled states and at the Fermi level can be too high.", "The remaining notes are on the crystal's structure and ground state.", "r²SCAN can give a metal moments that are too large, or that the real one lacks, and can choose the wrong order.", "r²SCAN's large moments on Mn made several metals' volumes over 5% too large in our tests."], "structure": {"cell": {"a": 8.498, "b": 8.988, "c": 5.18}, "sites": [["Sc", "2a", 0, 0, 0], ["Mn", "4c", 0.2466, 0, 0.4975], ["Mn", "8e", 0.2456, 0.2538, 0.7655], ["Ga", "4c", 0.3379, 0, 0.9822], ["Ga", "4d", 0, 0.1659, 0.5087], ["Ga", "4d", 0, 0.3434, 0.0385]], "relaxed_in": "r²SCAN", "starting_structure": "a calculated one from the Alexandria database"}, "values": {"filled_shells": {"Sc 3d": {"electrons_per_atom": 1.9, "centre_eV": -2.03, "lower_mark_eV": -5.9, "upper_mark_eV": -0.4}, "Mn 3d": {"electrons_per_atom": 5.7, "centre_eV": -2.8, "lower_mark_eV": -4.4, "upper_mark_eV": -0.8}, "Ga 4s": {"electrons_per_atom": 1.3, "centre_eV": -6.55, "lower_mark_eV": -9.5, "upper_mark_eV": -2.2}, "Ga 4p": {"electrons_per_atom": 2.4, "centre_eV": -3.28, "lower_mark_eV": -7.6, "upper_mark_eV": -0.7}}, "states_at_the_fermi_level_per_eV_per_atom": 0.46, "mean_states_per_eV_per_atom_in_ranges_from_the_fermi_level": {"−1.5 to 0 eV": 0.6, "−0.3 to 0 eV": 0.52, "0 to 0.3 eV": 0.4, "0 to 1.5 eV": 0.75}, "shares_at_the_fermi_level_percent": {"Mn 3d": 57, "Ga 4p": 24, "Sc 3d": 11, "Ga 4s": 3, "the rest": 5}, "states_at_the_fermi_level_per_eV_per_atom_of_its_element": {"Sc 3d": 0.63, "Mn 3d": 0.57, "Ga 4s": 0.033, "Ga 4p": 0.24}}, "ground_state": {"method": "r²SCAN", "program": "our DFT code", "energy_above_hull_meV_per_atom": 27, "magnetic_order": "antiferromagnetic"}, "notes_on_the_results": {"notes": ["Within 1.5 eV of the Fermi level the density of states, per eV and atom and averaged over about 0.1 eV, is highest (1.05) at +1.40 eV. Within 1.5 eV of the Fermi level it is lowest (0.39) at +0.25 eV.", "The remaining notes are on the crystal's structure and ground state.", "The crystal's relaxation began in space group Immm with 13 atoms in the primitive cell, and didn't keep that symmetry."]}, "run_times": {"this_property": ["Our DFT code, r²SCAN single point with density of states (26 atoms, 140 k-points, 832-point k-mesh for the density of states, spin-polarised): 11 min on 16 vCPUs (AMD EPYC)."]}}